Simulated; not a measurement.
{"formula": "Sr2PdPt4Sn3", "space_group": "P-4m2", "property": "orbital make-up of the electronic states", "method": {"name": "r²SCAN, with Löwdin's projections of the states", "program": "our DFT code", "known_error": "In our tests on 61 crystals, our DFT code and VASP agreed within 0.05 eV on a centre and 1 point on a share nine times in ten, but another choice of orbitals often changes a share by 10 to 60% of itself, and typically moves a centre by 0.1 eV, or by 0.3 for an early metal's d and 0.7 for a metal's p."}, "notes": ["Our DFT code projects the states on free atoms' orbitals, made orthogonal by Löwdin's method, and our own script averages over energy, so counts and shares are approximate.", "A shell's centre is the mean energy of the middle 80% of its filled states, over all its element's atoms, and its marks are the means around their 10% and 90% points. Its count includes its share of the bonds, so a formally empty shell has one too.", "Energies are from the Fermi level, and states are counted down to −12 eV, or −17 for Sn 5s and Sn 5p. A shell may have gaps between its marks, so its centre is a mean and needn't be a level. Weight in a distant band can pull a mark far out, and the centre too.", "Densities of states are of both spins, and are converged to about 5%, except beside narrow peaks and in dips. Those at the Fermi level are averaged over about 0.1 eV, so beside a steep edge they take in its tail.", "The rest of the states lies in shells that aren't named, such as most elements' outer s, or in no orbital, as between the atoms. Most metals' empty p shells aren't projected on, so their neighbours' counts and shares take in part of that weight.", "The empty d shell of Sr is projected on for the shares, and not for the counts.", "The d shell of Sr is wide enough to take in part of the neighbours' states, so its weight at the Fermi level can be too high.", "These states are calculated without spin–orbit coupling, which would split Pt 5d and Sn 5p."], "values": {"filled_shells": {"Pd 4d": {"electrons_per_atom": 9.4, "centre_eV": -2.4, "lower_mark_eV": -4.2, "upper_mark_eV": -0.9}, "Pt 5d": {"electrons_per_atom": 9.2, "centre_eV": -3.28, "lower_mark_eV": -4.8, "upper_mark_eV": -1.5}, "Sn 5s": {"electrons_per_atom": 1.5, "centre_eV": -7.86, "lower_mark_eV": -9.4, "upper_mark_eV": -1.9}, "Sn 5p": {"electrons_per_atom": 2.9, "centre_eV": -3.45, "lower_mark_eV": -5.5, "upper_mark_eV": -0.5}}, "states_at_the_fermi_level_per_eV_per_atom": 0.5, "mean_states_per_eV_per_atom_in_ranges_from_the_fermi_level": {"−1.5 to 0 eV": 0.68, "−0.3 to 0 eV": 0.59, "0 to 0.3 eV": 0.46, "0 to 1.5 eV": 0.44}, "shares_at_the_fermi_level_percent": {"Pt 5d": 33, "Sn 5p": 30, "Sr 4d": 13, "Pd 4d": 8, "Sn 5s": 3, "the rest": 13}, "states_at_the_fermi_level_per_eV_per_atom_of_its_element": {"Sr 4d": 0.33, "Pd 4d": 0.41, "Pt 5d": 0.41, "Sn 5s": 0.056, "Sn 5p": 0.49}}, "structure": {"cell": {"a": 4.405, "c": 11.43}, "sites": [["Sr", "2g", 0, 0.5, 0.239], ["Pd", "1a", 0, 0, 0], ["Pt", "1c", 0.5, 0.5, 0.5], ["Pt", "1d", 0, 0, 0.5], ["Pt", "2g", 0, 0.5, 0.8587], ["Sn", "1b", 0.5, 0.5, 0], ["Sn", "2g", 0, 0.5, 0.6304]], "relaxed_in": "r²SCAN", "starting_structure": "a calculated one from the Alexandria database"}, "ground_state": {"method": "r²SCAN", "program": "our DFT code", "energy_above_hull_meV_per_atom": 65, "magnetic_order": "none"}, "notes_on_the_results": {"notes": ["Within 1.5 eV of the Fermi level the density of states, per eV and atom and averaged over about 0.1 eV, is highest (1.30) at −1.40 eV. It stays above half of that from −1.88 to −1.02 eV, which reaches beyond those 1.5 eV. Within 1.5 eV of the Fermi level it is lowest (0.38) at the upper end of that range."]}, "run_times": {"this_property": ["Our DFT code, r²SCAN single point with density of states, 2 runs (10 atoms, 192 k-points, 1,350-point k-mesh for the density of states): 33 to 36 s each on 16 vCPUs (AMD EPYC).", "Of these, the runs added for the analysis of the shells (methods run: r²SCAN) used 9.6 vCPU-minutes.", "Of these, the runs added for the analysis of the Fermi level (methods run: r²SCAN) used 8.8 vCPU-minutes.", "A calculation may also rest on runs that weren't added for it."]}}